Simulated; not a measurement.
{"formula": "Pd6PtCu2", "space_group": "P4_2/mnm", "property": "magnetocrystalline anisotropy and orbital moments", "method": {"name": "r²SCAN with spin–orbit coupling, in the projected form, by second variation, summed by tetrahedra, without the spins' canting", "program": "dft", "known_error": "On 20 ferromagnetic metals in our tests, given their measured structures and orders, it had the measured easy direction for 16 and the anisotropy constant within a factor of two for 10, but another order can reverse its sign. r²SCAN has no unique form for spins that can tilt. On 60 random magnets with small cells, in the DFT code but with smearing, older PAW data and coarser k-meshes, the spin–orbit part in its multicollinear form, which we trust less, differed from the projected form's by a median of 21%, and had the other sign for 6."}, "notes": ["The anisotropy is for 0 K, and includes the dipolar energy. We haven't tested the orbital moments against measurements.", "An element's sites are numbered as they come in the structure.", "The remaining notes are on the crystal's structure and ground state.", "The magnetic orders were compared without spin–orbit coupling, which is strong on Pt, and can change which is lowest."], "caution": "Some of these results are doubtful; see the notes after them.", "structure": {"cell": {"a": 8.193, "c": 3.836}, "sites": [["Pd", "4f", 0.3347, 0.3347, 0], ["Pd", "8i", 0.0002, 0.3302, 0], ["Pt", "2a", 0, 0, 0], ["Cu", "4g", 0.3334, 0.6666, 0]], "relaxed_in": "r²SCAN", "starting_structure": "a calculated one from the Alexandria database"}, "values": {"anisotropy_constant_MJ_per_m3": -0.35, "anisotropy_energy_meV_per_magnetic_atom": -0.04, "easy_plane_at_right_angles_to": "c", "direction_is_clear_of_the_k_point_error": true, "spin_magnetisation_T": 0.18, "orbital_moments_μB": {"spins along c": {"Pd1": 0.012, "Pd2": 0.014, "Pt": 0.169, "Cu": 0.0}, "spins along [110]": {"Pd1": 0.014, "Pd2": 0.03, "Pt": 0.161, "Cu": 0.002}}}, "ground_state": {"method": "r²SCAN", "program": "dft", "energy_above_hull_meV_per_atom": 18, "magnetic_order": "ferromagnetic"}, "notes_on_the_results": {"notes": ["Spin–orbit coupling is added to the collinear state by second variation. In r²SCAN the spin moments within atomic spheres are Pd1 0.30, Pd2 0.25, Pt 0.34, Cu 0.04 μB. The magnetic atoms are taken to be those of Pd1, Pd2 and Pt.", "The spins lie in the plane at right angles to c. Along c they cost 0.0397 meV per magnetic atom more, so K = −0.346 MJ/m³, to within about 0.126 from the k-points and how they are summed.", "In meV per magnetic atom, the energy along [110] less that along c is made of −0.0382 from spin–orbit coupling in second variation with smearing, −0.0016 from removing the smearing and +0.0000 from the dipolar fields between the atoms (without a sample's shape). Half the change in each element's spin–orbit energy is Pd −0.1142, Pt +0.0873, Cu +0.0091. That splits what two elements cause together equally between them, and would add up to the first part if second order were exact.", "Orbital moments are means over a site's atoms, projected on orthogonalised (Löwdin) atomic orbitals, in second variation, and positive where parallel to the atom's spin.", "The anisotropy field 2|K|/M would be 5.0 T, but no field, magnetic hardness or energy product is given as a value where μ₀M is under 0.2 T.", "The elements' parts nearly cancel, so second variation may be far off a self-consistent result.", "The dipolar part is summed over the spin density of the run without spin–orbit coupling. It leaves out each atom's field on itself, taking an atom to be all the points that lie nearest to it.", "In its projected form, r²SCAN sees the spin density only along the direction that is being tested, so a tilt of the spins away from that direction has no exchange field. Symmetry lets the spins cant when they lie along some of these directions. The projected form leaves out the energy of that canting, which can exceed the whole anisotropy, and reverse its sign.", "By the DFT code's own check, second variation's spin–orbit part may be off even in sign, through terms of higher order in the coupling or too coarse a k-mesh.", "The finest k-mesh has 6,750 points. The directions' energies are summed on it by tetrahedra, which have no smearing but converge more slowly with the k-mesh. The density, the spin and orbital moments and the elements' shares have a Gaussian smearing of 0.1 eV. The PAW data and the cutoff, of 627 eV, are the defaults of the DFT code.", "The remaining notes are on the crystal's structure and ground state.", "DFT often gives a metal weak moments that the real one lacks, so this one's may not be real."]}, "run_times": {"this_property": ["r²SCAN single point (18 atoms, 250 k-points, spin-polarised): 44 s on 8 vCPUs (Intel Xeon).", "NumPy and SciPy, dipolar sum over the spin density: 10 s on 8 vCPUs (Intel Xeon).", "r²SCAN single point with force-theorem magnetic anisotropy, continued from the converged state, 2 runs (18 atoms, 250 k-points, spin-polarised): 9.9 min (2,000-point k-mesh for the non-self-consistent bands) and 21 min (6,750-point k-mesh for the non-self-consistent bands) on 8 vCPUs (Intel Xeon).", "Together these used 4.3 vCPU-hours."]}}